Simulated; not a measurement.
{"formula": "Ir", "space_group": "Fm-3m", "property": "the elastic constants, and the bulk, shear and Young's moduli", "method": {"name": "small strains, starting from the crystal as relaxed in vdW-DF3-opt2", "program": "VASP 6.6.1", "run_in": "vdW-DF3-opt2", "as_run": ["VASP strained the relaxed crystal, in vdW-DF3-opt2."], "in_general": "The cell is strained slightly along each independent direction, its atoms are relaxed, and the elastic constants are read from the stresses, in the ground state's own method and magnetic order. The moduli are Hill's means for a dense polycrystal at 0 K. They say how a perfect crystal gives at first, and nothing of when it yields or breaks. Our DFT code, VASP or ABINIT gives the forces and stresses, and our own scripts fit the constants to them. Outside our DFT code they also relax the atoms, and they correct VASP's stress for its cutoff."}, "notes": ["VASP strained the relaxed crystal, in vdW-DF3-opt2."], "values": {"bulk_modulus_in_GPa": 367, "shear_modulus_in_GPa": 229, "Young's_modulus_in_GPa": 569}, "structure": {"cell": {"a": 3.853}, "sites": [["Ir", "4a", 0, 0, 0]], "relaxed_in": "vdW-DF3-opt2", "starting_structure": "a measured one from the Crystallography Open Database"}, "notes_on_the_results": {"notes": ["Elastic constants in GPa (atoms relaxed under strains of about 2%): C₁₁ = 610, C₁₂ = 246, C₄₄ = 267.", "A polycrystal, by Hill's mean: bulk modulus 367 GPa, shear modulus 229 GPa, Young's modulus 569 GPa, Poisson's ratio 0.24."]}, "run_times": {"this_calculation": ["The learned potential PET-OMat, finite-difference Hessian to precondition DFT's relaxation, 2 runs (1 atom): 1 s each on 4 vCPUs (AMD EPYC).", "VASP, vdW-DF3-opt2 relaxation in a fixed cell for the elastic constants, 2 runs (1 atom, 30×30×30 k-mesh, 1 step): 77 to 89 s each on 16 vCPUs.", "Together these used 44 vCPU-minutes."]}}